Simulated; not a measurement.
{"formula": "NaAuSn", "space_group": "Pnma", "property": "orbital make-up of the electronic states", "method": {"name": "r²SCAN, with Löwdin's projections of the states", "program": "our DFT code", "known_error": "In our tests on 61 crystals, our DFT code and VASP agreed within 0.05 eV on a centre and 1 point on a share nine times in ten, but another choice of orbitals often changes a share by 10 to 60% of itself, and typically moves a centre by 0.1 eV, or by 0.3 for an early metal's d and 0.7 for a metal's p."}, "notes": ["Our DFT code projects the states on free atoms' orbitals, made orthogonal by Löwdin's method, and our own script averages over energy, so counts and shares are approximate.", "A shell's centre is the mean energy of the middle 80% of its filled states, over all its element's atoms, and its marks are the means around their 10% and 90% points. Its count includes its share of the bonds, so a formally empty shell has one too.", "Energies are from the Fermi level, and states are counted down to −12 eV, or −17 for Sn 5s and Sn 5p. A shell may have gaps between its marks, so its centre is a mean and needn't be a level. Weight in a distant band can pull a mark far out, and the centre too.", "Densities of states are of both spins, and are converged to about 5%, except beside narrow peaks and in dips. Those at the Fermi level are averaged over about 0.1 eV, so beside a steep edge they take in its tail.", "The rest of the states lies in shells that aren't named, such as most elements' outer s, or in no orbital, as between the atoms. Most metals' empty p shells aren't projected on, so their neighbours' counts and shares take in part of that weight.", "These states are calculated without spin–orbit coupling, which would split Au 5d and Sn 5p."], "caution": "The crystal's structure or ground state is in some doubt; see the notes after the results.", "structure": {"cell": {"a": 7.513, "b": 4.601, "c": 8.099}, "sites": [["Na", "4c", 0.0155, 0.25, 0.1741], ["Au", "4c", 0.2939, 0.25, 0.8779], ["Sn", "4c", 0.1627, 0.25, 0.5639]], "relaxed_in": "r²SCAN", "starting_structure": "a measured one from the Crystallography Open Database"}, "values": {"filled_shells": {"Au 5d": {"electrons_per_atom": 9.7, "centre_eV": -4.87, "lower_mark_eV": -5.6, "upper_mark_eV": -3.9}, "Sn 5s": {"electrons_per_atom": 1.6, "centre_eV": -7.33, "lower_mark_eV": -9.5, "upper_mark_eV": -2.2}, "Sn 5p": {"electrons_per_atom": 3.0, "centre_eV": -2.86, "lower_mark_eV": -5.8, "upper_mark_eV": -0.5}}, "states_at_the_fermi_level_per_eV_per_atom": 0.23, "mean_states_per_eV_per_atom_in_ranges_from_the_fermi_level": {"−1.5 to 0 eV": 0.37, "−0.3 to 0 eV": 0.25, "0 to 0.3 eV": 0.23, "0 to 1.5 eV": 0.31}, "shares_at_the_fermi_level_percent": {"Sn 5p": 65, "Au 5d": 9, "Sn 5s": 6, "the rest": 21}, "states_at_the_fermi_level_per_eV_per_atom_of_its_element": {"Au 5d": 0.06, "Sn 5s": 0.039, "Sn 5p": 0.45}}, "ground_state": {"method": "r²SCAN", "program": "our DFT code", "energy_above_hull_meV_per_atom": 0, "magnetic_order": "none"}, "notes_on_the_results": {"notes": ["Within 1.5 eV of the Fermi level the density of states, per eV and atom and averaged over about 0.1 eV, is highest (0.45) at −1.10 eV. Within 1.5 eV of the Fermi level it is lowest (0.23) at the Fermi level.", "The remaining notes are on the crystal's structure and ground state.", "Learned potentials relaxed some other structures of this formula and put them higher, and DFT didn't calculate them, so one may still be lower."]}, "run_times": {"this_property": ["Our DFT code, r²SCAN single point with density of states (12 atoms, 200 k-points, 1,008-point k-mesh for the density of states): 33 s on 16 vCPUs (AMD EPYC)."]}}